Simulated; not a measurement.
{"formula": "CrB2", "space_group": "P6/mmm", "property": "the elastic constants, and the bulk, shear and Young's moduli", "method": {"name": "small strains, starting from the crystal as relaxed in vdW-DF-cx", "program": "VASP 6.6.1", "run_in": "vdW-DF-cx", "as_run": ["VASP strained the relaxed crystal, in vdW-DF-cx."], "in_general": "The cell is strained slightly along each independent direction, its atoms are relaxed, and the elastic constants are read from the stresses, in the ground state's own method and magnetic order. The moduli are Hill's means for a dense polycrystal at 0 K. They say how a perfect crystal gives at first, and nothing of when it yields or breaks. Our DFT code, VASP or ABINIT gives the forces and stresses, and our own scripts fit the constants to them. Outside our DFT code they also relax the atoms, and they correct VASP's stress for its cutoff."}, "notes": ["VASP strained the relaxed crystal, in vdW-DF-cx."], "values": {"bulk_modulus_in_GPa": 265, "shear_modulus_in_GPa": 194, "Young's_modulus_in_GPa": 468}, "structure": {"cell": {"a": 2.95, "c": 3.022}, "sites": [["Cr", "1a", 0, 0, 0], ["B", "2d", "1/3", "2/3", 0.5]], "relaxed_in": "vdW-DF-cx", "starting_structure": "a measured one from the Crystallography Open Database"}, "notes_on_the_results": {"notes": ["Elastic constants in GPa (atoms relaxed under strains of about 2%, x along a and y in the plane of a and b, averaged over magnetic domains): C₁₁ = 617, C₁₂ = 144, C₁₃ = 115, C₃₃ = 442, C₄₄ = 159.", "A polycrystal, by Hill's mean: bulk modulus 265 GPa, shear modulus 194 GPa, Young's modulus 468 GPa, Poisson's ratio 0.21."]}, "run_times": {"this_calculation": ["The learned potential PET-OMat, finite-difference Hessian to precondition DFT's relaxation, 7 runs (12 atoms): 8 to 9 s each on 4 vCPUs (AMD EPYC), summing to 58 s.", "VASP, vdW-DF-cx relaxation in a fixed cell for the elastic constants, 7 runs (12 atoms, 2,090 k-points, spin-polarised): from 12 min (2 steps) to 41 min (3 steps) on 16 vCPUs, summing to 3.8 h.", "Together these used 61 vCPU-hours."]}}